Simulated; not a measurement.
{"material": "amorphous SiO₂/largely crystalline HfO₂ with an oxide layer of 75% Sr and 25% Lu", "family": "dipole layers between amorphous silica and largely crystalline hafnia", "design": {"dopant": "Sr", "codopant": "Lu", "share": 25}, "added_cations_1e14_per_cm2": {"Lu": 1.81, "Sr": 5.44}, "method": "Learned potentials made this structure. NEP89 quenched the two films, and PET-MAD relaxed them, and then, with every mass set to 25 u, melted the middle of the stack at 5000 K, held it at 3200 K for 4.5 ps, cooled it to 1400 K in 9 ps and then to 100 K, and relaxed it. r²SCAN at 500 eV (PAW, Γ point, dipole correction) then relaxed it for up to 12 steps, towards 0.12 eV/Å. Atoms tagged 0 stayed where the potentials put them, and those tagged 2 moved as one body. The undoped stacks' and crystalline oxides' values were calculated beforehand in the DFT code, with the same PAW files. A threshold shift is the vacuum step of a blank, which is the same stack with a layer of HfO₂, less this stack's.", "check_against_measurements": "This method missed its check: for six elements, differences between mean shifts were 0.32 V off, where 0.25 was allowed and predicting no change gives 0.44. That supports a large change's direction, and not its size. The other quantities are unchecked. No measured shift was compared for Lu. Measured with Sr alone, in other stacks: the most negative of five caps of unknown dose (Kirsch et al., Applied Physics Letters, 2008), whose shifts were 0.25 to 0.6 V in size (Sivasubramani et al., VLSI Symposium 2007).", "limits": "There is no silicon channel, gate metal or fixed charge, and the layer was put at the interface by hand. The potentials have no explicit long-range electrostatics. PET-MAD's energies favour large dipoles more than r²SCAN's do, so it probably exaggerates differences between layers. The slab's free faces can set its gap. The melt's height is fixed by an assumed volume for each oxide, which the added thickness mostly repeats.", "note": "This is one small glass. Its step scatters from glass to glass by 0.6 to 1.2 V, depending on the layer, so only the mean of many is a prediction. A state's shares are as the DFT code divides it among the atoms, and another division would give other shares.", "zero_of_the_shifts": "The blank only adds HfO₂ to HfO₂, which should shift nothing, yet its vacuum step lies 0.26 ± 0.05 V from that of the stack with no layer, for an unknown cause. So the zero of these shifts is unsure by about that much, and those from the blank were mostly more negative than the measured ones.", "threshold_shift_of_all_cells_V": {"mean": -1.041, "standard_error": 0.085, "cells": 128, "mean_from_the_stack_with_no_layer": -0.776}, "r2SCAN": {"vacuum_step_hafnia_less_silica_eV": -1.081, "slab_gap_eV": 3.836, "highest_filled_state_shares": {"O": 0.94, "Si": 0.02, "Hf": 0.0, "Lu": 0.03, "Sr": 0.01}, "lowest_empty_state_shares": {"O": 0.51, "Si": 0.02, "Hf": 0.4, "Lu": 0.0, "Sr": 0.07}, "threshold_shift_V": 0.314, "largest_force_left_eV_per_angstrom": 0.073, "dopants": {"Lu": {"effective_coordination_number": 4.99, "oxygen_bond_angstrom": 2.206, "share_of_its_oxygens_on_Si": 0.91, "share_of_its_oxygens_on_Hf": 0.0}, "Sr": {"effective_coordination_number": 5.42, "oxygen_bond_angstrom": 2.579, "share_of_its_oxygens_on_Si": 0.68, "share_of_its_oxygens_on_Hf": 0.42}}, "Si_O_Si_bridges": 39, "oxygens_on_one_Si": 18, "O_O_bonds": 0}, "structure_from_the_learned_potentials": {"cell_angstrom": [10.5, 10.5, 29.0], "elements": "O Si Si O O Si Si O O Si O O O O O O Si Si O O O O O Si O O O O O Si O O Si Si Si O O O O O Si O Si O O Si O Si O O O O O O Si Si Si O Si O Si O O O O O Si Si Si O O O O O Hf O O O O O Hf O Hf O Hf O O O O Hf O O O O O Hf O Hf Hf O Hf O O Hf Hf O O O O Hf O O Hf O O Hf Hf O Hf Hf O Hf Hf O O O Hf O O O O Hf O Hf O O Hf Hf O O O O O O O O O Lu O Sr O O O Sr Sr Lu O Sr Sr Sr O", "tags": "10001001011011011111001100001111101001110010110010011001110010110010011122221221212122121122222112222121121211221221121211111121211221122211111111111111111111111", "positions_angstrom": [[7.502, 1.051, 13.991], [0.858, 0.258, 6.613], [0.683, 7.931, 6.265], [0.767, 7.976, 7.895], [5.987, 1.199, 16.137], [5.648, 7.048, 6.52], [1.409, 3.101, 6.678], [5.603, 2.739, 18.451], [6.904, 7.275, 5.467], [3.383, 1.758, 14.207], [6.421, 10.227, 12.025], [8.52, 2.298, 8.14], [5.215, 4.777, 16.247], [4.326, 0.437, 10.713], [2.857, 6.079, 7.985], [8.982, 0.022, 12.007], [9.647, 4.053, 11.266], [6.342, 1.945, 14.758], [8.799, 5.431, 11.613], [10.102, 9.504, 9.829], [10.346, 3.455, 6.42], [1.143, 9.414, 5.731], [10.035, 4.982, 16.431], [7.691, 10.227, 13.006], [4.306, 6.373, 5.864], [8.108, 4.556, 6.919], [7.948, 8.412, 7.552], [8.141, 2.042, 5.667], [6.58, 1.527, 9.995], [7.709, 2.598, 9.523], [4.349, 5.394, 12.128], [0.102, 3.972, 9.97], [4.821, 6.799, 11.472], [8.178, 8.204, 5.931], [5.878, 0.129, 10.563], [1.36, 10.481, 8.136], [1.685, 6.778, 5.737], [2.665, 3.491, 10.677], [6.36, 9.457, 9.547], [0.64, 9.082, 12.288], [8.206, 0.493, 6.221], [6.148, 6.028, 7.668], [6.811, 4.575, 16.11], [6.993, 0.261, 7.316], [7.709, 5.908, 15.6], [9.82, 9.25, 11.389], [1.627, 2.932, 8.265], [8.802, 3.104, 6.744], [8.853, 7.916, 11.333], [5.395, 8.51, 7.249], [6.852, 3.969, 9.17], [8.496, 2.909, 10.909], [4.304, 6.872, 9.908], [9.749, 0.4, 6.735], [2.838, 5.842, 6.391], [1.388, 2.869, 9.893], [8.001, 6.613, 10.815], [6.484, 6.759, 11.316], [6.639, 9.308, 7.984], [1.596, 1.596, 6.045], [9.044, 6.266, 16.479], [2.412, 4.269, 6.105], [1.017, 1.489, 10.64], [8.031, 8.977, 13.905], [9.667, 7.594, 5.742], [8.064, 9.692, 5.226], [2.732, 6.812, 9.491], [0.899, 9.18, 8.986], [7.376, 5.182, 8.236], [8.176, 6.19, 9.248], [3.696, 9.822, 17.757], [1.8, 6.19, 10.613], [4.764, 6.407, 21.962], [4.434, 8.157, 23.773], [3.286, 9.907, 23.348], [7.243, 4.657, 23.727], [8.596, 4.675, 19.966], [9.687, 8.16, 23.771], [7.286, 9.91, 21.768], [3.354, 3.248, 17.709], [0.622, 1.157, 22.241], [9.665, 7.75, 16.19], [5.879, 4.656, 22.249], [6.364, 9.424, 17.949], [3.289, 2.907, 23.345], [1.991, 4.662, 23.724], [2.718, 0.452, 13.45], [7.292, 6.401, 21.766], [6.06, 4.716, 20.09], [7.385, 9.765, 19.637], [4.762, 2.907, 21.954], [4.76, 9.91, 21.963], [10.013, 6.411, 21.958], [1.99, 1.157, 23.714], [9.686, 4.662, 23.774], [2.336, 9.966, 19.599], [3.391, 8.211, 19.871], [8.542, 6.408, 23.351], [5.877, 1.159, 22.252], [9.684, 1.153, 23.769], [8.54, 2.908, 23.356], [3.269, 1.349, 15.784], [2.036, 2.911, 21.761], [2.253, 2.978, 19.54], [4.847, 4.73, 18.29], [7.292, 2.908, 21.769], [1.027, 9.701, 18.059], [10.012, 2.911, 21.965], [8.997, 10.076, 18.402], [10.374, 1.104, 18.021], [10.006, 9.907, 21.952], [7.245, 8.157, 23.719], [9.961, 4.452, 18.508], [2.036, 9.904, 21.76], [2.041, 6.407, 21.761], [7.261, 3.002, 19.554], [7.424, 6.351, 19.676], [4.431, 1.162, 23.773], [4.824, 8.138, 18.437], [3.288, 6.406, 23.349], [0.843, 4.579, 20.076], [4.381, 1.421, 17.533], [2.262, 6.415, 19.626], [7.415, 4.248, 17.588], [0.905, 1.111, 19.981], [8.796, 6.44, 18.095], [0.627, 4.661, 22.246], [8.632, 8.071, 19.926], [1.993, 8.159, 23.718], [6.044, 6.519, 18.212], [0.883, 8.2, 20.138], [8.54, 9.907, 23.35], [7.243, 1.162, 23.728], [10.13, 8.139, 18.566], [6.059, 8.172, 20.153], [4.433, 4.653, 23.768], [0.626, 8.161, 22.243], [5.875, 8.158, 22.249], [0.785, 6.406, 18.281], [6.65, 1.095, 20.099], [3.378, 4.685, 19.812], [8.976, 2.441, 18.635], [7.015, 3.404, 14.965], [3.403, 1.228, 19.418], [2.572, 3.099, 13.832], [10.402, 0.725, 16.099], [2.243, 8.542, 9.734], [2.154, 4.974, 12.348], [3.536, 6.478, 17.952], [4.84, 3.162, 11.259], [4.193, 8.108, 12.19], [1.529, 6.083, 14.024], [0.037, 3.852, 12.573], [1.901, 9.764, 15.785], [7.977, 9.91, 16.111], [2.902, 9.626, 11.673], [0.864, 2.987, 18.008], [9.926, 6.98, 13.589], [2.05, 4.718, 15.896], [0.416, 1.538, 12.964], [4.995, 2.01, 13.788]]}, "structure_after_r2SCAN": {"cell_angstrom": [10.5, 10.5, 29.0], "elements": "O Si Si O O Si Si O O Si O O O O O O Si Si O O O O O Si O O O O O Si O O Si Si Si O O O O O Si O Si O O Si O Si O O O O O O Si Si Si O Si O Si O O O O O Si Si Si O O O O O Hf O O O O O Hf O Hf O Hf O O O O Hf O O O O O Hf O Hf Hf O Hf O O Hf Hf O O O O Hf O O Hf O O Hf Hf O Hf Hf O Hf Hf O O O Hf O O O O Hf O Hf O O Hf Hf O O O O O O O O O Lu O Sr O O O Sr Sr Lu O Sr Sr Sr O", "tags": "10001001011011011111001100001111101001110010110010011001110010110010011122221221212122121122222112222121121211221221121211111121211221122211111111111111111111111", "positions_angstrom": [[7.648, 0.916, 13.911], [0.858, 0.258, 6.613], [0.683, 7.931, 6.265], [0.767, 7.976, 7.895], [6.18, 1.05, 16.023], [5.648, 7.048, 6.52], [1.409, 3.101, 6.678], [5.85, 2.543, 18.286], [6.904, 7.275, 5.467], [3.51, 1.683, 14.153], [6.454, 10.167, 11.996], [8.52, 2.298, 8.14], [5.475, 4.574, 16.122], [4.361, 0.445, 10.688], [2.857, 6.079, 7.985], [9.038, -0.029, 11.952], [9.685, 4.036, 11.261], [6.497, 1.82, 14.65], [8.811, 5.396, 11.596], [10.101, 9.518, 9.801], [10.346, 3.455, 6.42], [1.143, 9.414, 5.731], [10.273, 4.789, 16.251], [7.76, 10.109, 12.924], [4.306, 6.373, 5.864], [8.108, 4.556, 6.919], [7.948, 8.412, 7.552], [8.141, 2.042, 5.667], [6.619, 1.515, 10.005], [7.729, 2.601, 9.528], [4.422, 5.392, 12.087], [0.131, 3.976, 9.963], [4.876, 6.805, 11.437], [8.178, 8.204, 5.931], [5.909, 0.118, 10.554], [1.36, 10.481, 8.136], [1.685, 6.778, 5.737], [2.699, 3.481, 10.648], [6.37, 9.442, 9.544], [0.713, 9.044, 12.235], [8.206, 0.493, 6.221], [6.148, 6.028, 7.668], [7.07, 4.396, 15.963], [6.993, 0.261, 7.316], [7.95, 5.732, 15.442], [9.88, 9.208, 11.358], [1.627, 2.932, 8.265], [8.802, 3.104, 6.744], [8.946, 7.861, 11.28], [5.395, 8.51, 7.249], [6.852, 3.969, 9.17], [8.531, 2.897, 10.906], [4.318, 6.88, 9.888], [9.749, 0.4, 6.735], [2.838, 5.842, 6.391], [1.405, 2.862, 9.893], [8.049, 6.59, 10.781], [6.532, 6.778, 11.258], [6.639, 9.308, 7.984], [1.596, 1.596, 6.045], [9.286, 6.072, 16.326], [2.412, 4.269, 6.105], [1.024, 1.501, 10.666], [8.11, 8.829, 13.777], [9.667, 7.594, 5.742], [8.064, 9.692, 5.226], [2.744, 6.811, 9.487], [0.899, 9.18, 8.986], [7.376, 5.182, 8.236], [8.226, 6.167, 9.218], [3.936, 9.617, 17.618], [1.836, 6.182, 10.624], [5.02, 6.176, 21.78], [4.69, 7.925, 23.59], [3.541, 9.676, 23.164], [7.499, 4.426, 23.544], [8.844, 4.444, 19.789], [9.943, 7.929, 23.588], [7.542, 9.679, 21.585], [3.583, 3.056, 17.575], [0.878, 0.926, 22.058], [9.877, 7.568, 16.036], [6.134, 4.425, 22.066], [6.61, 9.199, 17.77], [3.544, 2.676, 23.162], [2.247, 4.431, 23.54], [2.79, 0.425, 13.37], [7.547, 6.17, 21.583], [6.316, 4.489, 19.913], [7.631, 9.535, 19.459], [5.018, 2.676, 21.771], [5.016, 9.679, 21.78], [10.269, 6.18, 21.775], [2.245, 0.926, 23.53], [9.942, 4.431, 23.591], [2.586, 9.746, 19.417], [3.643, 7.986, 19.701], [8.798, 6.176, 23.168], [6.132, 0.928, 22.069], [9.94, 0.922, 23.586], [8.796, 2.677, 23.173], [3.45, 1.164, 15.694], [2.292, 2.68, 21.578], [2.479, 2.775, 19.372], [5.08, 4.505, 18.157], [7.548, 2.677, 21.586], [1.271, 9.493, 17.862], [10.268, 2.68, 21.782], [9.248, 9.868, 18.246], [10.628, 0.88, 17.835], [10.262, 9.676, 21.77], [7.501, 7.926, 23.536], [10.167, 4.183, 18.303], [2.292, 9.673, 21.577], [2.296, 6.176, 21.578], [7.508, 2.766, 19.385], [7.681, 6.123, 19.505], [4.687, 0.931, 23.59], [5.068, 7.916, 18.269], [3.544, 6.175, 23.166], [1.068, 4.365, 19.876], [4.6, 1.223, 17.407], [2.492, 6.207, 19.445], [7.729, 4.024, 17.406], [1.145, 0.878, 19.796], [9.048, 6.228, 17.934], [0.883, 4.43, 22.063], [8.882, 7.851, 19.75], [2.249, 7.928, 23.535], [6.284, 6.288, 18.059], [1.134, 7.984, 19.945], [8.796, 9.675, 23.166], [7.498, 0.93, 23.545], [10.37, 7.935, 18.387], [6.306, 7.954, 19.97], [4.689, 4.422, 23.585], [0.882, 7.93, 22.06], [6.13, 7.927, 22.066], [1.049, 6.21, 18.065], [6.886, 0.861, 19.91], [3.614, 4.482, 19.669], [9.212, 2.195, 18.461], [7.244, 3.247, 14.799], [3.637, 1.027, 19.284], [2.723, 3.052, 13.824], [10.586, 0.51, 15.901], [2.25, 8.533, 9.716], [2.253, 4.936, 12.337], [3.765, 6.26, 17.768], [4.884, 3.142, 11.202], [4.271, 8.118, 12.163], [1.694, 6.105, 13.982], [0.095, 3.867, 12.564], [2.11, 9.54, 15.574], [8.197, 9.766, 15.971], [2.94, 9.613, 11.622], [1.096, 2.751, 17.821], [10.033, 6.871, 13.492], [2.306, 4.756, 15.86], [0.436, 1.527, 13.04], [5.124, 1.914, 13.72]]}, "run_times": ["melt and quench of 2 cells with the learned potential PET-MAD, 64 runs (161 atoms): 2,335 to 5,266 s each on 4 vCPUs (AMD EPYC, Intel Xeon).", "r²SCAN relaxation, 128 runs (161 atoms): 110 to 1,275 s each on 16 vCPUs (AMD EPYC, Intel Xeon).", "HSE06 single point, 4 runs (161 atoms): 382 to 676 s each on 16 vCPUs (AMD EPYC)."]}